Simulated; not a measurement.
{"step": "CCCC* → CCC* + C*", "face": "Mo₃Si(110)", "about": "Part of a survey of atoms and small clusters of C, B, Si and P, some with N or O, which a precursor or co-reactant might leave in the thermal atomic layer deposition of Mo3Si on itself. The slab was cut from the crystal at rev-vdW-DF2's lattice (a = 4.891 Å), and is 6.7 Å thick, with its lowest 44% of atoms held and Si outermost. In rev-vdW-DF2 it had the lowest surface energy of 15 endings of 5 low-index faces that aren't polar, each in its smallest cell, at chemical potentials midway between those of the film's equilibria with its two neighbouring solids. In rev-vdW-DF2's tests of this slab with Cl, CO and an adatom, a finer k-mesh than the energies' moved an energy of adsorption by up to 0.008 eV (0.5%), a wider cell (where the site was the same) by 0.005 eV (0.3%), and more held layers by 0.05 eV (3.1%), where the percentages are of those energies' mean size.", "method": "Plane-wave PAW DFT in our DFT code. rev-vdW-DF2 made the structures and vibrations, from starts that learned potentials proposed, and r²SCAN+rVV10, optB88-vdW and RPBE are single points on those structures. optB88-vdW is close kin to rev-vdW-DF2, so their agreement shows little, and RPBE has no dispersion, so it binds large fragments too weakly. A star marks what is adsorbed. Each fragment is alone in its cell on a clean face, where a film that grows is crowded and rough. Energies are electronic, with no zero-point energy unless they say so. The slab is Mo48Si24, with its lowest 32 atoms held, in a cell of 1.35 nm² by 22.5 Å, with a dipole correction. Its k-mesh is 2×2 shifted for structures and 3×3 shifted for energies, which are extrapolated from a Gaussian smearing of 0.2 eV. Each energy had a search for lower electronic states. rev-vdW-DF2's also tested for a magnet, and the other methods have spin only where it found one. Wavenumbers are with the slab held still, so by the reduced mass the stretch of a bond to one of its atoms is too low, by up to about half where that atom is much the lighter. Reactants and products are each at their lowest found, and apart, from runs that aren't among those timed here. Atoms count as bonded within 1.22 times the sum of their covalent radii plus 0.1 Å, and hollows of different stacking aren't told apart.", "search": "The learned potential PET-MAD began 18 scans and 40 guesses with the bonds half made, and refined the lowest, which it also tried at 24 other places. Another learned potential climbed from 32 copies of the lowest tops. DFT tried 1 of the lowest paths, and a lower one may exist. Moves between sites and conformers are taken to be faster than the step. One calculator jumped between all these structures, which is the likely cause of any warning on its trajectory's energy.", "known_errors": ["Against 15 barriers of small molecules on Ru, Rh, Ir and NiAl, derived from measurements (three are those of functionals that match molecular beams, one of them RPBE), the mean absolute error was 0.41 eV (46% of the mean size) in rev-vdW-DF2, 0.50 (55%) in r²SCAN+rVV10, 0.35 (39%) in optB88-vdW and 0.16 (18%) in RPBE. On average rev-vdW-DF2 put the 7 from the gas 0.56 eV (77%) too low, the 5 splittings on the surface 0.29 eV (31%) too low and the 3 recombinations 0.28 eV (22%) too high. In rev-vdW-DF2, 29 differences between them of over 0.2 eV (0.87 on average) were 58% off, and 86% had the right sign. So rev-vdW-DF2 missed our pass mark (0.2 eV and 25%, with differences under 50% off and 85% right in sign). RPBE met it. Trends between faces are barely tested. No measured case had a halogen, a precursor or a large ligand, or was on Mo or a silicide.", "No measured case had B, Si, P, a bare cluster or a C–C scission, and the error in an energy of formation grows with each atom.", "A random 162 steps were searched again on PET-MAD alone, about three times as hard and from another seed. In rev-vdW-DF2 its top was over 0.1 eV lower (about 14% of a typical barrier) in 24, and that much higher in 11. Only 10 of the lower ones were converged saddles that lead to the products, and those were at most 0.5 eV lower.", "As a test of the program alone, VASP made r²SCAN+rVV10 single points on the same structures for 1099 steps of smaller fragments without spin. Its barriers differed from our DFT code's by a mean 0.004 eV (0.6% of their mean size), and by at most 0.03."], "outcome": "The top is a saddle that was converged on DFT's forces, with a negative curvature along its mode. DFT relaxations from its two sides gave the structures before and after it. Those could stop at 0.05 eV/Å, so either may be a shelf and no true minimum.", "top_above_the_reactants_eV": {"rev-vdW-DF2": 1.94, "r²SCAN+rVV10": 2.05, "optB88-vdW": 1.87, "RPBE": 1.68, "range": "0.37 eV, 20% of their mean size (0.18 eV without RPBE)"}, "reaction_energy_eV": {"rev-vdW-DF2": 1.02, "r²SCAN+rVV10": 1.06, "optB88-vdW": 0.88, "RPBE": 0.94, "range": "0.18 eV, 18% of their mean size (0.18 eV without RPBE)", "signs": "agree"}, "rates": {"about": "By transition-state theory, at kT/h over the highest in free energy of the top and the two sides, with no tunnelling, diffusion or count of equivalent paths. Where two fragments meet, a constant is per site, and is to be multiplied by both coverages. The adsorbate's atoms vibrate harmonically on a rigid slab, with imaginary modes and those under 50 cm⁻¹ raised to that, which understates the entropy of what is loosely bound.", "°C": [200, 300, 400], "forward": {"rev-vdW-DF2_zero_point_change_to_the_top_eV": -0.09, "rev-vdW-DF2_prefactor_over_the_top_at_300_°C_per_s": "2.5e+13", "log10_rate_constant_per_s": {"rev-vdW-DF2": [-6.4, -2.9, -0.4], "r²SCAN+rVV10": [-7.6, -3.9, -1.2], "optB88-vdW": [-5.6, -2.2, 0.2], "RPBE": [-3.6, -0.6, 1.6], "range": [4.0, 3.3, 2.8], "range_without_RPBE": [2.0, 1.7, 1.4]}}, "backward": {"rev-vdW-DF2_zero_point_change_to_the_top_eV": -0.07, "rev-vdW-DF2_prefactor_over_the_top_at_300_°C_per_s": "1.4e+13", "log10_rate_constant_per_s": {"rev-vdW-DF2": [4.0, 5.6, 6.8], "r²SCAN+rVV10": [3.2, 5.0, 6.3], "optB88-vdW": [3.4, 5.1, 6.4], "RPBE": [6.0, 7.3, 8.2], "range": [2.8, 2.3, 1.9], "range_without_RPBE": [0.8, 0.6, 0.5]}}}, "in_rev-vdW-DF2": {"apart": {"CCCC*": "C to 3 Mo; C to 1 Mo and 1 Si; C to 2 Mo and 1 Si (×2)", "C*": "C to 3 Mo and 1 Si", "CCC*": "C to 2 Mo and 1 Si (×2); C to 1 Mo"}, "along_the_path": {"before": {"eV_against_the_top_on_the_structures_mesh": -0.96, "parting_C3–C4_Å": 1.37, "bonded": "C to 2 Mo and 1 Si (×2); C to 1 Mo (×2)"}, "top": {"eV_against_the_top_on_the_structures_mesh": 0.0, "parting_C3–C4_Å": 1.95, "bonded": "C to 2 Mo and 1 Si (×2); C to 1 Mo and 1 Si; C to 2 Mo and 2 Si"}, "after": {"eV_against_the_top_on_the_structures_mesh": -0.65, "parting_C3–C4_Å": 3.02, "bonded": "C to 2 Mo and 1 Si (×2); C to 1 Mo; C to 1 Mo and 1 Si"}}, "at_the_top": {"bonds_to_the_slab_Å": {"C1–Si(s)": [1.98], "C1–Mo(s)": [2.14, 2.38], "C2–Mo(s)": [2.18], "C2–Si(s)": [2.4], "C3–Si(s)": [1.89], "C3–Mo(s)": [2.32, 2.34], "C4–Mo(s)": [2.05, 2.05], "C4–Si(s)": [2.31, 2.31]}, "own_bonds_Å": {"C1–C2": 1.35, "C2–C3": 1.36}, "bader_charge_e": -2.9, "bader_charges_e": {"C1": -0.81, "C2": -0.41, "C3": -0.8, "C4": -0.88}, "work_function_eV": {"clean": 4.7, "with_it": 4.84}, "d_band_centre_of_the_bonded_atoms_when_clean_eV": -0.28, "largest_move_of_a_slab_atom_Å": 0.31, "wavenumbers_cm-1": "449i 195 278 329 370 399 458 476 512 517 1072 1525", "structure_Å": "C1 0.00 0.00 1.04; C2 -1.29 0.30 1.31; C3 -2.60 0.57 1.05; C4 -3.83 2.07 0.87; Mo(s) -1.57 -0.78 -0.57; Mo(s) 1.48 -0.56 -0.39; Si(s) 0.16 1.63 -0.06; Mo(s) -2.36 2.24 -0.55; Si(s) -4.05 -0.07 0.03; Mo(s) -5.41 2.01 -0.45; Si(s) -3.98 4.21 0.03"}}, "run_times": ["a search for a fragment's poses with the learned potential PET-MAD (76 atoms): 519 s on 16 vCPUs (Intel Xeon).", "a search for a step's saddles with the learned potential PET-MAD (76 atoms): 595 s on 16 vCPUs (Intel Xeon).", "rev-vdW-DF2 search for a saddle and its ends in our DFT code, with the learned potential PET-MAD choosing the steps (76 atoms): 464 s on 16 vCPUs (AMD EPYC).", "rev-vdW-DF2 relaxation of a slab in our DFT code (72 atoms): 31 s on 16 vCPUs (AMD EPYC).", "rev-vdW-DF2 single point on a slab in our DFT code, with a search for lower electronic states, 3 runs (72 to 76 atoms): 19 to 617 s each on 16 vCPUs (AMD EPYC, Intel Xeon).", "r²SCAN+rVV10 single point on a slab in our DFT code, with a search for lower electronic states, 2 runs (72 to 76 atoms): 95 to 414 s each on 16 vCPUs (AMD EPYC, Intel Xeon).", "optB88-vdW single point on a slab in our DFT code, with a search for lower electronic states, 2 runs (72 to 76 atoms): 30 to 81 s each on 16 vCPUs (AMD EPYC).", "RPBE single point on a slab in our DFT code, with a search for lower electronic states, 2 runs (72 to 76 atoms): 39 s each on 16 vCPUs (AMD EPYC).", "searches for saddles and their ends with a learned potential, and not DFT (76 atoms): 10 s on one shared H100.", "rev-vdW-DF2 force constants of an adsorbate by finite differences in our DFT code (76 atoms): 453 s on 16 vCPUs (Intel Xeon)."]}